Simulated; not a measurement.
{"material": "amorphous Al₆₀Ba₄₀ oxide", "nominal_atomic_percent": {"Al": 26.09, "Ba": 17.39, "O": 56.52}, "how_its_cells_were_made": "The learned potential PET-MAD-S 1.6 cooled 6 melts of about 100 atoms (starting temperature 3400 to 4100 K) at 75 to 91 K/ps, with its pressure corrected to DFT's, to 45% of their starting temperature, and then to 300 K in a few ps. VASP, in r²SCAN+rVV10 without spin, then relaxed each glass's atoms and volume at 0 K. Springs kept the hot anions from pairing. So fast a quench leaves more disorder than a real glass has, and the composition may really crystallise or unmix.", "cell": "Number 3 of 6. One cell's values scatter about the glass's.", "atoms_in_the_cell": {"Al": 26, "Ba": 17, "O": 56}, "structure": {"method": "A learned potential's quench, last relaxed in r²SCAN+rVV10 by our DFT code.", "cubic_cell_side_angstrom": 11.684, "positions_angstrom": {"Al": [[1.58, 11.68, 5.72], [3.62, 6.67, 5.47], [10.45, 1.59, 1.28], [3.61, 0.1, 9.81], [2.1, 9.49, 2.25], [11.63, 8.5, 0.05], [4.16, 4.98, 10.32], [3.74, 4.75, 7.88], [4.16, 0.27, 1.25], [5.26, 4.78, 3.82], [3.79, 3.45, 1.63], [2.38, 2.01, 8.06], [7.77, 4.52, 5.86], [9.56, 8.78, 9.34], [5.24, 9.41, 5.73], [5.87, 10.61, 3.15], [9.47, 6.79, 1.23], [7.95, 10.61, 5.18], [1.9, 0.82, 2.57], [1.43, 8.87, 5.21], [9.94, 4.3, 3.38], [3.46, 10.7, 7.55], [10.81, 6.23, 10.19], [4.71, 7.82, 3.0], [0.93, 4.38, 8.48], [10.68, 10.01, 6.49]], "Ba": [[9.9, 1.95, 6.55], [10.55, 6.33, 6.22], [9.01, 3.28, 9.93], [10.45, 10.34, 2.76], [7.78, 7.64, 3.93], [11.31, 0.09, 9.66], [7.66, 10.06, 0.43], [1.16, 6.31, 2.62], [3.62, 8.74, 11.26], [5.85, 2.24, 7.02], [7.34, 11.02, 8.31], [1.31, 3.17, 11.48], [1.75, 7.7, 8.22], [7.55, 1.84, 3.17], [1.77, 3.62, 4.94], [6.48, 7.1, 8.07], [6.59, 5.68, 0.65]], "O": [[4.72, 6.58, 10.73], [6.24, 4.09, 5.1], [3.15, 8.06, 2.25], [2.59, 1.52, 9.75], [8.95, 3.79, 4.75], [9.97, 9.95, 8.08], [9.11, 1.11, 8.83], [3.92, 6.32, 7.15], [4.75, 7.92, 4.82], [2.27, 4.15, 2.11], [10.85, 7.84, 1.5], [2.05, 7.28, 5.14], [5.63, 9.1, 2.28], [3.19, 1.73, 1.59], [4.18, 3.93, 11.68], [2.38, 10.09, 6.04], [10.44, 9.4, 10.79], [5.63, 6.3, 2.91], [0.33, 0.9, 1.85], [3.37, 3.21, 7.18], [1.28, 9.4, 0.71], [1.01, 5.41, 7.13], [0.55, 7.16, 10.75], [9.54, 9.85, 5.18], [7.62, 10.56, 3.45], [10.78, 2.04, 11.31], [9.18, 0.38, 1.41], [4.33, 11.34, 11.33], [1.05, 9.47, 3.62], [9.21, 5.71, 2.6], [5.71, 0.25, 2.01], [11.35, 4.66, 9.64], [5.04, 10.75, 4.66], [0.77, 2.69, 8.03], [6.98, 9.37, 6.03], [7.83, 0.54, 5.81], [8.01, 3.65, 7.37], [2.68, 10.34, 9.17], [9.59, 5.88, 11.41], [7.91, 6.24, 6.07], [7.83, 8.9, 9.62], [2.55, 0.61, 7.05], [1.8, 0.99, 4.3], [8.02, 7.75, 1.26], [2.57, 4.82, 9.31], [2.91, 11.04, 2.16], [11.59, 11.5, 6.2], [5.27, 3.59, 2.53], [3.74, 5.22, 4.53], [10.16, 7.18, 8.87], [4.72, 0.15, 8.42], [9.91, 2.92, 2.3], [0.08, 8.64, 6.31], [4.55, 9.31, 7.32], [11.43, 4.85, 4.13], [5.16, 4.53, 8.9]]}}, "density": {"method": "The volume that VASP's r²SCAN+rVV10 gave after the learned potential's quench.", "known_error": "It was 4% from the measured density (root mean square) in 45 oxide glasses and dense films.", "g_per_cm3": 4.09}, "thermal_conductivity": {"method": "Calculated by the harmonic theory of Allen and Feldman, in r²SCAN+rVV10 without spin, by our plane-wave PAW DFT code. That relaxed the cell's atoms again at its volume, to 0.003 eV/Å, and found its force constants by perturbation theory, at 500 eV and Γ. They were interpolated to 4×4×4 wavevectors, with the long-ranged forces of the Born charges. A mode's diffusivity sums its couplings to the others by the heat flux, and we gave that sum's delta function a Gaussian's standard deviation of 1.1 meV, which is four spacings of the lower half of the modes. The modes have Bose–Einstein statistics, and the structure is frozen at every temperature. Anharmonicity, the long free paths of sound waves, any electrons' heat and a film's interfaces are left out.", "known_error": "It usually reads low, and it failed its check on films. For about 55 bulk oxide glasses at room temperature, it gave a median 0.8 of the measured value, and 0.65 to 1.1 for eight in ten. About a quarter of those were measured as diffusivities, which we multiplied by our own heat capacities. For 19 oxide and nitride films the median was 0.8 too, but that range was 0.5 to 1.6, and it predicted the changes between one laboratory's films no better than assuming none. In–Zn and In–Ga–Zn oxides read 0.45 to 0.75, and no oxide of Hf or Zr could be checked. Other temperatures are nearly unchecked, and the cold values can be much lower still, as Si₃N₄'s was at 100 K.", "at_300_k_w_per_m_k": 0.647, "along_x_y_and_z_at_300_k_w_per_m_k": [0.578, 0.633, 0.73], "by_temperature_w_per_m_k": {"100 K": 0.343, "150 K": 0.462, "200 K": 0.546, "250 K": 0.604, "300 K": 0.647, "400 K": 0.702, "500 K": 0.733, "600 K": 0.752}}, "dielectric_response": {"method": "Perturbation theory in r²SCAN+rVV10 by our DFT code, on a shifted 2×2×2 mesh, with the ions' part from the harmonic modes at Γ. One soft mode can dominate that part in a cell.", "known_error": "These weren't themselves checked against measurements. In 356 oxide cells both constants were a median 2% above those of a method in VASP, whose static constant erred by about 25% against measured oxides. That one was 1.6 to 1.8 times too high for five of nine films with much La or Zr, and only 0.4 to 0.6 of the four highest measured constants, those of Nb₂O₅, SrTa₂O₆, LaLuO₃ and a bismuth borate.", "electronic_dielectric_constant": 2.92, "static_dielectric_constant": 12.1, "mean_born_charges_e": {"Al": 2.48, "Ba": 2.59, "O": -1.94}}, "run_times": ["r²SCAN+rVV10 relaxation, perturbation theory with a field and Allen–Feldman sums in our DFT code (99 atoms): 524 s on 16 vCPUs (AMD EPYC)."]}